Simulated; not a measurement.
{"formula": "Ta8CN7", "space_group": "Fm-3m", "property": "shifts of the vibrations at Γ with pressure", "method": {"name": "harmonic modes at Γ, from force constants by perturbation theory in r²SCAN, in cells with 2% less and more volume, with the shape and atoms relaxed", "program": "The DFT code, with our own scripts for the modes and their slopes", "known_error": "In our only test on a metal, Sb, the slope was nearly twice the measured one, while in 14 insulators without moments, half of 62 measured slopes, all under 10 cm⁻¹ per GPa, were met within 0.4."}, "notes": ["A Grüneisen parameter is −d ln ν/d ln V, and a slope is that times the frequency over the bulk modulus, both at zero pressure and 0 K.", "A line whose frequency is imaginary or zero is given no shift.", "Under 50 cm⁻¹ neither a Grüneisen parameter nor a slope counts as a value, since a small error in the forces can change them much.", "In our tests, two codes' Grüneisen parameters differed by up to 0.15 for lines above 170 cm⁻¹, and mostly by up to 0.4 for those from 90 to 150, and none under 90 was compared. For a line near 90 cm⁻¹ that pressure softens fast, they were −5.9 and −4.4.", "A negative frequency is an imaginary one.", "The k-points can move a metal's low modes far: in our tests a denser mesh raised one by half in one metal, and made a large imaginary one real in another.", "The values leave out spin–orbit coupling."], "caution": "Some of these results are doubtful; see the notes after them.", "values": {"highest_mode_slope_cm-1_per_GPa": null, "highest_mode_gruneisen_parameter": null, "least_gruneisen_parameter_of_modes_from_50_cm-1": null, "modes": [{"frequency_cm-1": -225, "symmetry": "T1u", "allowed_in": "infrared", "gruneisen_parameter": null, "slope_cm-1_per_GPa": null, "kinetic_energy_and_motion": "Ta 77%, N 22%"}, {"frequency_cm-1": -58, "symmetry": "T2u", "allowed_in": "neither Raman nor infrared", "gruneisen_parameter": null, "slope_cm-1_per_GPa": null, "kinetic_energy_and_motion": "Ta 92%"}, {"frequency_cm-1": 28, "symmetry": "T1u", "allowed_in": "infrared", "gruneisen_parameter": null, "slope_cm-1_per_GPa": null, "kinetic_energy_and_motion": "Ta 94%"}, {"frequency_cm-1": 67, "symmetry": "T2g", "allowed_in": "Raman", "gruneisen_parameter": null, "slope_cm-1_per_GPa": null, "kinetic_energy_and_motion": "Ta 100%"}, {"frequency_cm-1": 81, "symmetry": "T1g", "allowed_in": "neither Raman nor infrared", "gruneisen_parameter": null, "slope_cm-1_per_GPa": null, "kinetic_energy_and_motion": "Ta 100%"}, {"frequency_cm-1": 101, "symmetry": "T2g", "allowed_in": "Raman", "gruneisen_parameter": null, "slope_cm-1_per_GPa": null, "kinetic_energy_and_motion": "Ta 100%"}, {"frequency_cm-1": 105, "symmetry": "Eg", "allowed_in": "Raman", "gruneisen_parameter": null, "slope_cm-1_per_GPa": null, "kinetic_energy_and_motion": "Ta 100%"}, {"frequency_cm-1": 177, "symmetry": "A1g", "allowed_in": "Raman", "gruneisen_parameter": null, "slope_cm-1_per_GPa": null, "kinetic_energy_and_motion": "Ta 100%"}, {"frequency_cm-1": 386, "symmetry": "T1u", "allowed_in": "infrared", "gruneisen_parameter": null, "slope_cm-1_per_GPa": null, "kinetic_energy_and_motion": "N 91%; stretches Ta–N"}, {"frequency_cm-1": 412, "symmetry": "T1u", "allowed_in": "infrared", "gruneisen_parameter": null, "slope_cm-1_per_GPa": null, "kinetic_energy_and_motion": "N 80%, Ta 20%; stretches Ta–N"}, {"frequency_cm-1": 434, "symmetry": "T2u", "allowed_in": "neither Raman nor infrared", "gruneisen_parameter": null, "slope_cm-1_per_GPa": null, "kinetic_energy_and_motion": "N 93%; stretches Ta–N"}, {"frequency_cm-1": 442, "symmetry": "T1u", "allowed_in": "infrared", "gruneisen_parameter": null, "slope_cm-1_per_GPa": null, "kinetic_energy_and_motion": "N 95%; stretches Ta–N"}, {"frequency_cm-1": 476, "symmetry": "A2u", "allowed_in": "neither Raman nor infrared", "gruneisen_parameter": null, "slope_cm-1_per_GPa": null, "kinetic_energy_and_motion": "N 100%; stretches Ta–N"}, {"frequency_cm-1": 527, "symmetry": "T1u", "allowed_in": "infrared", "gruneisen_parameter": null, "slope_cm-1_per_GPa": null, "kinetic_energy_and_motion": "N 97%; stretches Ta–N"}, {"frequency_cm-1": 563, "symmetry": "Eu", "allowed_in": "neither Raman nor infrared", "gruneisen_parameter": null, "slope_cm-1_per_GPa": null, "kinetic_energy_and_motion": "N 100%; stretches Ta–N"}, {"frequency_cm-1": 579, "symmetry": "T2u", "allowed_in": "neither Raman nor infrared", "gruneisen_parameter": null, "slope_cm-1_per_GPa": null, "kinetic_energy_and_motion": "N 100%; stretches Ta–N"}, {"frequency_cm-1": 701, "symmetry": "T1u", "allowed_in": "infrared", "gruneisen_parameter": null, "slope_cm-1_per_GPa": null, "kinetic_energy_and_motion": "C 92%; stretches Ta–C"}], "bulk_modulus_GPa": 341}, "structure": {"cell": {"a": 8.817}, "sites": [["Ta", "8c", 0.25, 0.25, 0.25], ["Ta", "24e", 0.2426, 0, 0], ["C", "4a", 0, 0, 0], ["N", "4b", 0.5, 0.5, 0.5], ["N", "24d", 0, 0.25, 0.25]], "relaxed_in": "r²SCAN", "starting_structure": "an ordered model of a disordered alloy, made by putting other elements into a structure from the Materials Project or the Crystallography Open Database and relaxing it with the learned potential PET-OMat"}, "ground_state": {"method": "r²SCAN", "program": "dft", "energy_above_hull_meV_per_atom": 325, "magnetic_order": "none"}, "notes_on_the_results": {"notes": ["If it's really a metal, free electrons largely hide the infrared lines.", "An imaginary frequency means that in r²SCAN the crystal would distort along that vibration. Moving the atoms along the vibration at 225i cm⁻¹ would lower the space group to I4mm, R3m or Imm2, or further, depending on how its components are combined.", "No shift counts as a value, since the structure is unstable as calculated.", "Its harmonic spectrum, by frozen waves, has a mode of 224i cm⁻¹ at Γ, so the crystal may distort at 0 K, and all of this is for the undistorted structure."]}, "run_times": {"this_property": ["r²SCAN relaxation in a fixed cell, 3 runs (16 atoms, 8×8×8 k-mesh): from 10 s (3 steps) to 11 s (4 steps) on 16 vCPUs (AMD EPYC), summing to 32 s.", "r²SCAN DFPT Γ-point phonons with their ground state, 3 runs (16 atoms, 8×8×8 k-mesh): 13 to 18 min each on 16 vCPUs (AMD EPYC), summing to 47 min.", "Together these used 13 vCPU-hours."]}}